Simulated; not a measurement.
{"material": "amorphous Mg₀.₈Si₀.₂O₀.₈₇N₀.₂₂ on 4H-SiC", "family": "amorphous insulators on GaN and silicon carbide", "design": {"channel": "4H-SiC", "host": "Mg", "guest": "Si", "share": 0.2, "nitrogen": 0.2}, "what": "one cell of amorphous Mg₀.₈Si₀.₂O₀.₈₇N₀.₂₂", "formula": "Mg51N14O56Si13", "method": "Quenched from the melt with the learned potential PET-MAD, which also gave the vibrations, and relaxed with its cell in r²SCAN (our DFT code). The gap with vibrations is from one snapshot, so its difference from the gap at rest is noisy. A gap is at Γ. It passes over one filled level for every 20 anions, and up to as many empty ones that are spread over fewer than ten atoms. The optical permittivity is from r²SCAN in VASP.", "check_against_measurements": {"summary": "Barriers for holes were compared with 18 photoemission values from three groups, mostly of simple oxides on GaN. A change of insulator within one group's values was 0.63 eV off, against 1.03 eV for predicting no change, but among the metal oxides alone it was hardly better than predicting no change. Barriers for electrons failed the same check (1.6 eV off, no better than no change), and oxynitrides, the interface's own dipole and the other properties are unchecked.", "properties": {"barrier for holes": {"bar": "missed, with an error in a change of 0.63 eV, where 0.5 was allowed and predicting no change gives 1.03", "least_change_taken_as_resolved": "0.65 eV"}}, "failed": {"barrier for electrons": "an error in a change of 1.63 eV, against a bar of 0.50 and 1.60 for predicting no change"}}, "known_limit": "Against 12 measured cases on GaN and SiC, ten of this method's conduction edges were within about 0.8 eV, as often high as low. MgO's was about 3 eV too low, and that of an oxide of Al and Ti 1.5 eV too high. So a change in the barrier for electrons between insulators was no better than predicting none.", "caveats": ["By our own rule, a cell is partly crystallised if its cations' strongest Bragg peak is over half a perfect crystal's. Glassy ones have 0.15 to 0.4 of it, and some lie between.", "The hybrid's gaps of these glasses can miss those of real films by about 2 eV either way. Silica's is 9.9 eV against a measured 8.9 (Afanas'ev and Stesmans, 2000), and MgO's barriers on GaN are 2.3 eV for holes and 0.1 for electrons, against a measured 1.2 and 2.8 (Supardan and colleagues, 2019)."], "quench_ps": 13.8, "partly_crystallised": false, "density_g_cm3": 2.761, "optical_permittivity_zz": 3.058, "gap_ev": {"r2scan": 2.59, "hse06": 3.401, "dielectric_dependent_pbe0": 4.752, "dielectric_dependent_pbe0_with_vibrations": 4.538}, "cations": {"Mg": {"anions_around": 4.275, "median_bond_angstrom": 2.048}, "Si": {"anions_around": 3.923, "median_bond_angstrom": 1.651}}, "largest_force_left_ev_angstrom": 0.051, "structure_from_learned_potential": {"lattice_angstrom": [[11.76, 0.0, 0.0], [0.0, 11.76, 0.0], [0.0, 0.0, 11.76]], "sites_fractional": [["Mg", 0.713, 0.2925, 0.4815], ["O", 0.466, 0.6923, 0.1557], ["O", 0.3708, 0.2452, 0.4935], ["Mg", 0.8369, 0.2376, 0.1149], ["O", 0.7853, 0.9742, 0.0728], ["N", 0.606, 0.7555, 0.7944], ["O", 0.0056, 0.9727, 0.4622], ["O", 0.6956, 0.0516, 0.6492], ["Mg", 0.145, 0.1346, 0.7052], ["Mg", 0.8886, 0.1976, 0.6322], ["O", 0.6133, 0.5648, 0.3045], ["O", 0.999, 0.8902, 0.9836], ["O", 0.4754, 0.9344, 0.6206], ["O", 0.4231, 0.6106, 0.8336], ["Mg", 0.0755, 0.3835, 0.7003], ["O", 0.4055, 0.7945, 0.3838], ["O", 0.8013, 0.6373, 0.6529], ["Mg", 0.6929, 0.9912, 0.2177], ["Mg", 0.5768, 0.1982, 0.2619], ["O", 0.8236, 0.9905, 0.3243], ["N", 0.7787, 0.2875, 0.7283], ["O", 0.2459, 0.7072, 0.2275], ["Mg", 0.4147, 0.1479, 0.877], ["Mg", 0.434, 0.7832, 0.5443], ["Mg", 0.4794, 0.9305, 0.327], ["Mg", 0.3484, 0.1487, 0.3579], ["Mg", 0.5246, 0.9156, 0.7895], ["Mg", 0.3257, 0.9844, 0.6882], ["O", 0.9195, 0.0436, 0.7124], ["Si", 0.4872, 0.3138, 0.5078], ["Mg", 0.2361, 0.4093, 0.2803], ["O", 0.5597, 0.3356, 0.3877], ["Mg", 0.0833, 0.4897, 0.4625], ["O", 0.4756, 0.4438, 0.5575], ["Mg", 0.051, 0.4285, 0.0282], ["O", 0.0943, 0.6554, 0.4128], ["Mg", 0.2476, 0.7382, 0.4119], ["O", 0.008, 0.7732, 0.6761], ["O", 0.5184, 0.3138, 0.1533], ["Mg", 0.7547, 0.6061, 0.2244], ["Si", 0.4492, 0.0067, 0.0932], ["O", 0.1709, 0.1238, 0.4033], ["Mg", 0.5126, 0.4417, 0.2538], ["Mg", 0.1164, 0.6591, 0.6139], ["Mg", 0.645, 0.1811, 0.7365], ["Si", 0.1157, 0.9548, 0.0293], ["Si", 0.3448, 0.6341, 0.1626], ["N", 0.5158, 0.0851, 0.3765], ["O", 0.4904, 0.8935, 0.0189], ["O", 0.8806, 0.6872, 0.8554], ["Si", 0.0699, 0.1923, 0.9479], ["Mg", 0.3682, 0.4841, 0.9312], ["Mg", 0.9018, 0.5479, 0.7621], ["N", 0.8037, 0.8633, 0.6224], ["O", 0.9679, 0.1457, 0.2709], ["N", 0.4107, 0.3206, 0.9273], ["N", 0.8463, 0.1902, 0.4631], ["Si", 0.7935, 0.977, 0.7088], ["O", 0.5698, 0.0692, 0.1256], ["O", 0.7463, 0.1787, 0.2453], ["Si", 0.9772, 0.4464, 0.2562], ["Mg", 0.7484, 0.7735, 0.8946], ["Mg", 0.6679, 0.7467, 0.631], ["O", 0.1234, 0.0625, 0.9399], ["O", 0.3046, 0.1439, 0.7556], ["N", 0.0517, 0.6269, 0.0163], ["N", 0.8852, 0.7285, 0.4703], ["Mg", 0.8564, 0.543, 0.5118], ["N", 0.9786, 0.7848, 0.2484], ["Mg", 0.2262, 0.2975, 0.5395], ["Mg", 0.3137, 0.7188, 0.7469], ["Mg", 0.833, 0.3045, 0.8837], ["O", 0.9101, 0.387, 0.1501], ["Mg", 0.0892, 0.6608, 0.178], ["Mg", 0.6831, 0.419, 0.6848], ["N", 0.2878, 0.6821, 0.5839], ["O", 0.2182, 0.8667, 0.0379], ["Mg", 0.3522, 0.8137, 0.9624], ["O", 0.3711, 0.0978, 0.027], ["O", 0.9317, 0.175, 0.9641], ["N", 0.0059, 0.5188, 0.6175], ["O", 0.1024, 0.253, 0.8278], ["O", 0.5735, 0.6919, 0.5117], ["N", 0.9056, 0.5604, 0.314], ["O", 0.3606, 0.8664, 0.8077], ["O", 0.1087, 0.0041, 0.1596], ["Mg", 0.664, 0.07, 0.9827], ["O", 0.7695, 0.9465, 0.844], ["Mg", 0.5956, 0.5317, 0.4704], ["Mg", 0.0183, 0.2175, 0.4332], ["Mg", 0.5564, 0.0607, 0.5399], ["Mg", 0.8678, 0.824, 0.1171], ["O", 0.2761, 0.2504, 0.2359], ["Mg", 0.2402, 0.8823, 0.215], ["O", 0.9195, 0.4472, 0.9057], ["O", 0.3764, 0.9695, 0.2034], ["O", 0.7173, 0.2392, 0.9921], ["Mg", 0.3645, 0.2578, 0.0924], ["Mg", 0.3204, 0.5089, 0.5747], ["O", 0.5614, 0.0805, 0.8469], ["Mg", 0.1289, 0.1713, 0.2074], ["O", 0.3577, 0.5046, 0.2091], ["N", 0.1764, 0.9932, 0.6067], ["O", 0.2995, 0.6331, 0.0242], ["Mg", 0.5705, 0.3138, 0.9977], ["O", 0.0227, 0.3663, 0.3603], ["N", 0.7534, 0.6985, 0.0703], ["O", 0.1979, 0.4703, 0.9233], ["Mg", 0.8881, 0.0111, 0.9447], ["Mg", 0.5434, 0.7156, 0.3348], ["O", 0.1928, 0.903, 0.3758], ["O", 0.5758, 0.2407, 0.5882], ["Mg", 0.8434, 0.8963, 0.4542], ["O", 0.2421, 0.3947, 0.6767], ["O", 0.6158, 0.8489, 0.2589], ["Mg", 0.2775, 0.3079, 0.8102], ["O", 0.113, 0.2627, 0.0567], ["Si", 0.1481, 0.9982, 0.467], ["Si", 0.1735, 0.6041, 0.9505], ["Mg", 0.8773, 0.5919, 0.9914], ["Si", 0.9668, 0.6917, 0.3588], ["Mg", 0.0257, 0.7534, 0.8802], ["Si", 0.8421, 0.131, 0.3357], ["O", 0.0662, 0.2437, 0.5957], ["Si", 0.5563, 0.6272, 0.8115], ["Si", 0.8846, 0.7429, 0.6139], ["Mg", 0.0027, 0.9559, 0.287], ["O", 0.1018, 0.4851, 0.1989], ["O", 0.6276, 0.5137, 0.8077], ["O", 0.2359, 0.4365, 0.4436], ["O", 0.724, 0.45, 0.528], ["Mg", 0.5966, 0.78, 0.1072], ["O", 0.1795, 0.6885, 0.8399], ["Mg", 0.0191, 0.9342, 0.6309]]}, "structure_after_r2scan": {"lattice_angstrom": [[11.95, -0.031, -0.026], [-0.031, 11.616, 0.17], [-0.026, 0.17, 11.687]], "sites_fractional": [["Mg", 0.7287, 0.2856, 0.5231], ["O", 0.4473, 0.709, 0.106], ["O", 0.3688, 0.2443, 0.4997], ["Mg", 0.8313, 0.2422, 0.1115], ["O", 0.7852, 0.9799, 0.0721], ["N", 0.603, 0.7473, 0.7982], ["O", 0.0116, 0.9674, 0.4598], ["O", 0.6965, 0.0483, 0.6464], ["Mg", 0.15, 0.1313, 0.7085], ["Mg", 0.9016, 0.1923, 0.6362], ["O", 0.6093, 0.5742, 0.2996], ["O", 0.995, 0.8915, 0.9856], ["O", 0.4744, 0.9306, 0.6262], ["O", 0.4205, 0.6019, 0.8352], ["Mg", 0.0784, 0.3808, 0.6992], ["O", 0.4109, 0.7858, 0.3862], ["O", 0.8019, 0.6246, 0.6558], ["Mg", 0.6955, 0.9933, 0.2175], ["Mg", 0.5775, 0.2043, 0.265], ["O", 0.8225, 0.9923, 0.3266], ["N", 0.7812, 0.291, 0.7113], ["O", 0.2474, 0.7098, 0.2214], ["Mg", 0.4188, 0.1544, 0.8741], ["Mg", 0.4346, 0.7782, 0.5504], ["Mg", 0.4738, 0.9285, 0.3221], ["Mg", 0.3461, 0.1556, 0.3624], ["Mg", 0.5248, 0.9141, 0.8003], ["Mg", 0.3274, 0.9828, 0.693], ["O", 0.9175, 0.0348, 0.7147], ["Si", 0.4856, 0.3128, 0.5076], ["Mg", 0.2399, 0.416, 0.2781], ["O", 0.5445, 0.3455, 0.3833], ["Mg", 0.0915, 0.4993, 0.4658], ["O", 0.4763, 0.4403, 0.5636], ["Mg", 0.0432, 0.4248, 0.0327], ["O", 0.0963, 0.6564, 0.3948], ["Mg", 0.2497, 0.7355, 0.4158], ["O", 0.0043, 0.7697, 0.6798], ["O", 0.5254, 0.322, 0.1464], ["Mg", 0.7549, 0.6077, 0.2269], ["Si", 0.4607, 0.0098, 0.0883], ["O", 0.1699, 0.125, 0.4], ["Mg", 0.5125, 0.4484, 0.2465], ["Mg", 0.1247, 0.6542, 0.6495], ["Mg", 0.6466, 0.1816, 0.7305], ["Si", 0.113, 0.9539, 0.0278], ["Si", 0.3387, 0.6395, 0.1487], ["N", 0.5045, 0.0849, 0.3737], ["O", 0.5132, 0.9096, 0.0045], ["O", 0.8764, 0.6871, 0.8554], ["Si", 0.0637, 0.1923, 0.9456], ["Mg", 0.3544, 0.4835, 0.9375], ["Mg", 0.9145, 0.5488, 0.7678], ["N", 0.8025, 0.8548, 0.6232], ["O", 0.967, 0.1466, 0.2713], ["N", 0.4077, 0.3245, 0.926], ["N", 0.8518, 0.1857, 0.4679], ["Si", 0.7913, 0.9697, 0.7066], ["O", 0.5734, 0.0764, 0.1301], ["O", 0.7464, 0.1828, 0.2475], ["Si", 0.9769, 0.4478, 0.2603], ["Mg", 0.7443, 0.7679, 0.896], ["Mg", 0.6694, 0.7394, 0.6375], ["O", 0.1195, 0.0633, 0.9357], ["O", 0.3044, 0.1437, 0.7587], ["N", 0.0447, 0.6251, 0.0146], ["N", 0.8899, 0.7254, 0.4707], ["Mg", 0.8624, 0.5382, 0.5058], ["N", 0.976, 0.7909, 0.2432], ["Mg", 0.2272, 0.3005, 0.5398], ["Mg", 0.3164, 0.7193, 0.7587], ["Mg", 0.8296, 0.3024, 0.8741], ["O", 0.9093, 0.3881, 0.1545], ["Mg", 0.0895, 0.6636, 0.1767], ["Mg", 0.7056, 0.4468, 0.6886], ["N", 0.2878, 0.6828, 0.5924], ["O", 0.2134, 0.8647, 0.0324], ["Mg", 0.3648, 0.8224, 0.9823], ["O", 0.3787, 0.1013, 0.027], ["O", 0.9275, 0.1744, 0.9559], ["N", 0.0101, 0.5213, 0.6208], ["O", 0.0995, 0.2537, 0.8249], ["O", 0.5751, 0.6833, 0.5208], ["N", 0.9044, 0.5626, 0.312], ["O", 0.362, 0.8652, 0.8203], ["O", 0.111, 0.0051, 0.1576], ["Mg", 0.6612, 0.0731, 0.982], ["O", 0.7648, 0.9396, 0.8428], ["Mg", 0.5931, 0.5211, 0.4662], ["Mg", 0.0203, 0.2153, 0.4338], ["Mg", 0.5521, 0.0573, 0.5382], ["Mg", 0.8652, 0.8263, 0.1136], ["O", 0.278, 0.2555, 0.2322], ["Mg", 0.2384, 0.8852, 0.2127], ["O", 0.9129, 0.4437, 0.9075], ["O", 0.3857, 0.9444, 0.184], ["O", 0.7147, 0.2451, 0.9848], ["Mg", 0.3736, 0.2598, 0.0926], ["Mg", 0.3254, 0.5097, 0.5784], ["O", 0.5628, 0.0876, 0.8433], ["Mg", 0.1302, 0.174, 0.2084], ["O", 0.3625, 0.5123, 0.2032], ["N", 0.1781, 0.9912, 0.6086], ["O", 0.2809, 0.6245, 0.0175], ["Mg", 0.5716, 0.3292, 0.9861], ["O", 0.0212, 0.3717, 0.3707], ["N", 0.7511, 0.698, 0.0706], ["O", 0.1849, 0.463, 0.9191], ["Mg", 0.883, 0.0101, 0.938], ["Mg", 0.5567, 0.7219, 0.3544], ["O", 0.2046, 0.9043, 0.3782], ["O", 0.5744, 0.2318, 0.5814], ["Mg", 0.8485, 0.8959, 0.4567], ["O", 0.2407, 0.3956, 0.6761], ["O", 0.6145, 0.8486, 0.2581], ["Mg", 0.2735, 0.3088, 0.8135], ["O", 0.103, 0.2596, 0.0566], ["Si", 0.1516, 0.9957, 0.4666], ["Si", 0.1608, 0.5979, 0.9449], ["Mg", 0.8734, 0.5892, 0.9944], ["Si", 0.9674, 0.6944, 0.355], ["Mg", 0.0189, 0.7558, 0.8811], ["Si", 0.8424, 0.1344, 0.338], ["O", 0.0697, 0.2401, 0.5966], ["Si", 0.5521, 0.6181, 0.8202], ["Si", 0.8853, 0.735, 0.6146], ["Mg", 0.9965, 0.962, 0.282], ["O", 0.1001, 0.4835, 0.2002], ["O", 0.6233, 0.5027, 0.8227], ["O", 0.2402, 0.4427, 0.4419], ["O", 0.726, 0.4514, 0.5229], ["Mg", 0.5967, 0.7793, 0.1068], ["O", 0.1662, 0.6789, 0.8264], ["Mg", 0.0221, 0.9315, 0.6323]]}, "run_times": ["r²SCAN and HSE06 on the channel's crystal in our DFT code (8 atoms): 8 s on 16 vCPUs (Intel Xeon).", "melt, quench and vibrations of the glass with PET-MAD, 6 runs (134 atoms): 1,095 to 1,670 s each on 4 vCPUs (Intel Xeon).", "r²SCAN relaxation of the glass in our DFT code, 6 runs (134 atoms): 159 to 777 s each on 16 vCPUs (AMD EPYC, Intel Xeon).", "levels of the glass in our DFT code, once with HSE06 and twice with dielectric-dependent PBE0, 6 runs (134 atoms): 255 to 763 s each on 16 vCPUs (AMD EPYC, Intel Xeon).", "melt and quench of the insulator on the channel with PET-MAD, 10 runs (304 atoms): 1,289 to 2,109 s each on 16 vCPUs (AMD EPYC).", "r²SCAN relaxation of the stack in our DFT code, 10 runs (400 atoms): 158 to 415 s each on 16 vCPUs (AMD EPYC, Intel Xeon)."]}